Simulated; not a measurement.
{"material": "TiN(001) on TiC(110) (rock salt structure)", "family": "metal films on conducting carbides and nitrides", "design": {"metal": "TiN(001)", "substrate": "TiC(110)"}, "interface": "TiN(001) on TiC(110) (rock salt structure)", "metal_structure": "rock salt", "model": "A clean film on a clean face, at 0 K. It is strained to a common cell with at least six of its atoms to a layer, and never to a smaller one or a multiple of that, even where the two lattices match, so it usually meets the face at many different sites. The work of adhesion is the work to part them, or twice the metal's surface energy if that is less. The contact angle follows from it by the Young–Dupré equation.", "method": "r²SCAN+rVV10 with PAW, in the DFT code. The learned potential PET-MAD searched for the face's reconstruction and the film's placing, and DFT relaxed the lowest that it found, with the ceramic's lower half held and the film's outer layers rigid. There is no dipole correction. The film was laid on two reconstructions. The first is from a search of the face's smallest cell, and the second is the lowest that fits this cell from further searches, of larger cells too. The work is counted from the more stable interface, which is the first, to the lower of the two bare slabs and of the two free films. The structures, the distances and the work before the sides relax are that interface's. The ceramic's surface energy is that of the lowest reconstruction that PET-MAD found in short searches of the face's smallest cell and of larger ones, by r²SCAN+rVV10, with its own PAW datasets and a smooth cutoff centred on 390 eV. It was relaxed on the slab's top, and the underside's share was taken off, so that the value is for a slab with it on both faces. A longer search might lower it. Each material's crystal, the ceramic's surface energy and the metal's were calculated once beforehand, and aren't among this design's timed runs. The crystals are from the DFT code, and a surface energy whose method isn't given above is from the DFT code.", "check_against_measurements": {"summary": "The work of adhesion was compared with published wetting, mostly read at second hand (Samsonov 1980, Xiao 1996, Nicholas 1998, Frage 2002, and others). Nearly all is of liquid drops, whose works were divided by 0.78, the median ratio of the liquids' measured tensions to the calculated surface energies. Only six pairs on these crystals were scored, too few for a verdict. Changes between Ag, Cu, Co and Ni on TiN were 0.89 J/m² off, against 1.68 for predicting none. The one change of substrate was 2.7 J/m² off, against a single doubtful angle for Co on ZrN, so the least change is supported only for a change of metal. On TiN and TiC, Ag, Cu, Co and Sn came out 0.5 to 1.2 J/m² too high. Pairs that reacted in the laboratory or were disputed were left out, though some are allowed here, such as Co on TiC. The angle was not scored, and the height is unchecked. Those six are all on the rock salt structure. Two that were found later, Cu on Mo₂C and Ag on Ti₂SnC, were missed by 0.1 and 0.2 J/m². The second was calculated to wet fully, so its value is just twice silver's surface energy. The other structures are unchecked, as are films of Sb, Bi and compounds.", "properties": {"work of adhesion": {"bar": "missed, with an error in a change of 1.30 J/m² where at most 0.45 was allowed, on 4 independent changes where 8 were needed", "least_change_taken_as_resolved": "1.5 J/m²"}}}, "warnings": ["The film is perfectly ordered, and none of its elements is let gather at a face. Its contact angle is only formal."], "caution": "Some of these results are doubtful; see the notes after them.", "work_of_adhesion_J_per_m2": 2.47, "work_to_part_J_per_m2": 2.47, "work_to_part_before_sides_relax_J_per_m2": 5.37, "work_to_part_by_PET_MAD_J_per_m2": null, "given_back_as_sides_relax_J_per_m2": null, "contact_angle_degrees": 67, "metal_surface_energy_J_per_m2": 1.78, "ceramic_surface_energy_mean_of_both_faces_J_per_m2": 3.45, "first_layer_above_highest_ceramic_atom_angstrom": 2.14, "first_layer_to_nearest_ceramic_atom": {"N–C": {"least_angstrom": 2.74, "mean_angstrom": 2.96, "film_atoms": 6, "film_atoms_near_the_least": 4, "near_means_within_angstrom": 0.35}, "N–Ti": {"least_angstrom": 2.21, "mean_angstrom": 2.98, "film_atoms": 6, "film_atoms_near_the_least": 3, "near_means_within_angstrom": 0.35}, "Ti–C": {"least_angstrom": 1.98, "mean_angstrom": 2.75, "film_atoms": 6, "film_atoms_near_the_least": 3, "near_means_within_angstrom": 0.35}, "Ti–Ti": {"least_angstrom": 2.79, "mean_angstrom": 2.94, "film_atoms": 6, "film_atoms_near_the_least": 6, "near_means_within_angstrom": 0.35}}, "in_the_top_angstrom_of_a_cell_of_the_bare_face": "1 C and 1 Ti, for the reconstruction under the film", "area_angstrom2": 52.8, "film_principal_strains": [0.0227, -0.0358], "angle_as_laid_between_film_shortest_in_plane_bond_and_face_shortest_repeat_degrees": 0.0, "k_mesh": [6, 2, 1], "structure_relaxed_by_PET_MAD": {"cell_angstrom": [[0.0, 4.321, 0.0], [-12.221, 0.0, 0.0], [0.0, 0.0, 27.571]], "elements": ["C", "C", "C", "C", "Ti", "Ti", "Ti", "Ti", "C", "C", "C", "C", "Ti", "Ti", "Ti", "Ti", "C", "C", "C", "C", "Ti", "Ti", "Ti", "Ti", "C", "C", "C", "C", "Ti", "Ti", "Ti", "Ti", "C", "C", "C", "C", "Ti", "Ti", "Ti", "Ti", "C", "C", "C", "C", "Ti", "Ti", "Ti", "Ti", "Ti", "Ti", "Ti", "Ti", "Ti", "Ti", "N", "N", "N", "N", "N", "N", "Ti", "Ti", "Ti", "Ti", "Ti", "Ti", "N", "N", "N", "N", "N", "N", "Ti", "Ti", "Ti", "Ti", "Ti", "Ti", "N", "N", "N", "N", "N", "N", "Ti", "Ti", "Ti", "Ti", "Ti", "Ti", "N", "N", "N", "N", "N", "N"], "positions_angstrom": [[-9.167, 2.162, 5.5], [-6.112, 2.162, 5.5], [-3.056, 2.162, 5.5], [-0.001, 2.162, 5.5], [-9.165, 4.32, 5.62], [-6.11, 4.32, 5.62], [-3.055, 4.32, 5.62], [-12.22, 4.32, 5.62], [-7.638, 0.0, 6.951], [-4.583, 0.0, 6.951], [-1.527, 0.0, 6.951], [-10.693, 0.0, 6.951], [-7.638, 2.16, 6.975], [-4.583, 2.16, 6.975], [-1.528, 2.16, 6.975], [-10.694, 2.16, 6.975], [-9.166, 2.16, 8.559], [-6.111, 2.16, 8.559], [-3.055, 2.16, 8.559], [0.0, 2.16, 8.559], [-9.166, 0.0, 8.559], [-6.111, 0.0, 8.559], [-3.055, 0.0, 8.559], [0.0, 0.0, 8.559], [-7.617, -0.002, 10.04], [-4.566, -0.001, 10.115], [-1.544, -0.001, 10.116], [-10.715, -0.002, 10.04], [-7.614, 2.161, 10.011], [-4.574, 2.161, 10.1], [-1.537, 2.161, 10.1], [-10.716, 2.161, 10.011], [-9.165, 2.157, 11.517], [-6.092, 2.159, 11.694], [-3.054, 2.16, 11.819], [-12.238, 2.158, 11.694], [-9.166, -0.003, 11.483], [-6.152, -0.001, 11.658], [-3.055, -0.0, 11.722], [0.041, -0.002, 11.657], [-7.726, -0.0, 13.036], [-4.65, -0.001, 13.292], [-1.456, -0.0, 13.293], [-10.603, -0.0, 13.037], [-7.776, 2.157, 12.932], [-4.67, 2.159, 13.165], [-1.438, 2.16, 13.165], [-10.554, 2.156, 12.931], [-13.28, 4.318, 15.266], [-11.201, 6.486, 15.719], [-17.274, 4.317, 15.264], [-15.278, 6.477, 15.82], [-21.385, 4.316, 14.478], [-19.355, 6.48, 15.719], [-11.189, 4.316, 15.74], [-21.386, 6.479, 14.668], [-15.278, 4.32, 15.801], [-13.228, 6.479, 15.488], [-19.365, 4.316, 15.742], [-17.326, 6.478, 15.487], [-13.227, 6.48, 17.829], [-11.174, 4.318, 17.718], [-17.328, 6.479, 17.83], [-15.277, 4.317, 17.824], [-21.388, 6.477, 17.992], [-19.38, 4.317, 17.72], [-13.226, 4.319, 17.82], [-11.176, 6.478, 17.735], [-17.325, 4.319, 17.82], [-15.277, 6.476, 17.816], [-21.387, 4.319, 17.899], [-19.377, 6.477, 17.736], [-13.239, 4.318, 19.959], [-11.202, 6.479, 19.959], [-17.313, 4.318, 19.959], [-15.276, 6.479, 19.959], [-21.387, 4.318, 19.959], [-19.35, 6.479, 19.959], [-11.202, 4.318, 19.959], [-21.387, 6.479, 19.959], [-15.276, 4.318, 19.959], [-13.239, 6.479, 19.959], [-19.35, 4.318, 19.959], [-17.313, 6.479, 19.959], [-13.239, 6.479, 22.071], [-11.202, 4.318, 22.071], [-17.313, 6.479, 22.071], [-15.276, 4.318, 22.071], [-21.387, 6.479, 22.071], [-19.35, 4.318, 22.071], [-13.239, 4.318, 22.071], [-11.202, 6.479, 22.071], [-17.313, 4.318, 22.071], [-15.276, 6.479, 22.071], [-21.387, 4.318, 22.071], [-19.35, 6.479, 22.071]]}, "structure_relaxed_by_DFT": {"cell_angstrom": [[0.0, 4.321, 0.0], [-12.221, 0.0, 0.0], [0.0, 0.0, 27.571]], "elements": ["C", "C", "C", "C", "Ti", "Ti", "Ti", "Ti", "C", "C", "C", "C", "Ti", "Ti", "Ti", "Ti", "C", "C", "C", "C", "Ti", "Ti", "Ti", "Ti", "C", "C", "C", "C", "Ti", "Ti", "Ti", "Ti", "C", "C", "C", "C", "Ti", "Ti", "Ti", "Ti", "C", "C", "C", "C", "Ti", "Ti", "Ti", "Ti", "Ti", "Ti", "Ti", "Ti", "Ti", "Ti", "N", "N", "N", "N", "N", "N", "Ti", "Ti", "Ti", "Ti", "Ti", "Ti", "N", "N", "N", "N", "N", "N", "Ti", "Ti", "Ti", "Ti", "Ti", "Ti", "N", "N", "N", "N", "N", "N", "Ti", "Ti", "Ti", "Ti", "Ti", "Ti", "N", "N", "N", "N", "N", "N"], "positions_angstrom": [[-9.167, 2.162, 5.5], [-6.112, 2.162, 5.5], [-3.056, 2.162, 5.5], [-0.001, 2.162, 5.5], [-9.165, 4.32, 5.62], [-6.11, 4.32, 5.62], [-3.055, 4.32, 5.62], [-12.22, 4.32, 5.62], [-7.638, 0.0, 6.951], [-4.583, 0.0, 6.951], [-1.527, 0.0, 6.951], [-10.693, 0.0, 6.951], [-7.638, 2.16, 6.975], [-4.583, 2.16, 6.975], [-1.528, 2.16, 6.975], [-10.694, 2.16, 6.975], [-9.166, 2.16, 8.559], [-6.111, 2.16, 8.559], [-3.055, 2.16, 8.559], [0.0, 2.16, 8.559], [-9.166, 0.0, 8.559], [-6.111, 0.0, 8.559], [-3.055, 0.0, 8.559], [0.0, 0.0, 8.559], [-7.624, -0.0, 10.018], [-4.568, -0.0, 10.078], [-1.541, -0.0, 10.078], [-10.707, -0.0, 10.018], [-7.629, 2.16, 9.988], [-4.584, 2.16, 10.06], [-1.526, 2.16, 10.06], [-10.702, 2.16, 9.988], [-9.164, 2.161, 11.513], [-6.105, 2.161, 11.662], [-3.054, 2.16, 11.75], [-12.224, 2.161, 11.663], [-9.164, 0.0, 11.48], [-6.152, 0.0, 11.614], [-3.054, 0.0, 11.652], [0.044, 0.0, 11.615], [-7.719, 0.001, 13.029], [-4.641, -0.0, 13.229], [-1.467, 0.0, 13.229], [-10.608, 0.0, 13.03], [-7.761, 2.161, 12.927], [-4.649, 2.16, 13.105], [-1.459, 2.16, 13.105], [-10.567, 2.161, 12.927], [-13.288, 4.321, 15.165], [-11.228, 6.482, 15.634], [-17.262, 4.32, 15.165], [-15.276, 6.481, 15.717], [-21.385, 4.321, 14.461], [-19.324, 6.481, 15.634], [-11.223, 4.32, 15.704], [-21.386, 6.482, 14.639], [-15.275, 4.321, 15.742], [-13.23, 6.481, 15.436], [-19.33, 4.32, 15.705], [-17.32, 6.481, 15.436], [-13.22, 6.48, 17.751], [-11.172, 4.321, 17.639], [-17.33, 6.481, 17.75], [-15.275, 4.322, 17.746], [-21.386, 6.48, 17.918], [-19.377, 4.321, 17.64], [-13.225, 4.32, 17.765], [-11.166, 6.481, 17.655], [-17.325, 4.32, 17.765], [-15.275, 6.482, 17.721], [-21.386, 4.32, 17.84], [-19.384, 6.481, 17.655], [-13.238, 4.32, 19.883], [-11.201, 6.48, 19.883], [-17.312, 4.32, 19.883], [-15.275, 6.48, 19.883], [-21.386, 4.32, 19.883], [-19.349, 6.48, 19.883], [-11.201, 4.32, 19.883], [-21.386, 6.48, 19.883], [-15.275, 4.32, 19.883], [-13.238, 6.48, 19.883], [-19.349, 4.32, 19.883], [-17.312, 6.48, 19.883], [-13.238, 6.48, 21.995], [-11.201, 4.32, 21.995], [-17.312, 6.48, 21.995], [-15.275, 4.32, 21.995], [-21.386, 6.48, 21.995], [-19.349, 4.32, 21.995], [-13.238, 4.32, 21.995], [-11.201, 6.48, 21.995], [-17.312, 4.32, 21.995], [-15.275, 6.48, 21.995], [-21.386, 4.32, 21.995], [-19.349, 6.48, 21.995]]}, "notes_on_the_results": {"warnings": ["The first layer has been pulled out of shape. For 1 of its 6 Ti and 1 of its 6 N, the nearest atom of the film's other layers is 3.28 to 3.38 Å away, against 2.11 Å as it was laid. Parting the film just behind that layer wasn't calculated.", "The film lies on a reconstruction that, when bare, is 0.70 J/m² above the other. The work to part assumes that the face has time to rebuild as it's bared, and would be 3.18 J/m² if it hadn't. A film that is laid cold may stay on the lower reconstruction, where it takes 1.76 J/m² to part.", "The face's reconstructions come from short searches, so the film or the bare face may prefer yet another.", "In every placing that PET-MAD tried, some atom left its layer, so this interface is not abrupt."], "why_null": "work_to_part_by_PET_MAD_J_per_m2 and given_back_as_sides_relax_J_per_m2 weren't calculated for the slabs that give the work to part."}, "run_times": ["search of a film's placings with PET-MAD (96 atoms): 110 s on 16 vCPUs (AMD EPYC).", "r²SCAN+rVV10 relaxation of a slab, 5 runs (48 to 96 atoms): 43 to 384 s each on 16 vCPUs (AMD EPYC, Intel Xeon).", "r²SCAN+rVV10 single point of a bare slab, 2 runs (48 atoms): 30 to 69 s each on 16 vCPUs (AMD EPYC, Intel Xeon).", "r²SCAN+rVV10 single point of a bare film in the DFT code, 2 runs (48 atoms): 22 to 39 s each on 16 vCPUs (AMD EPYC, Intel Xeon).", "r²SCAN+rVV10 single point of a joined cell, 2 runs (96 atoms): 86 to 146 s each on 16 vCPUs (Intel Xeon).", "search of a film's placings with PET-MAD (96 atoms): 126 s on 16 vCPUs (AMD EPYC).", "r²SCAN+rVV10 relaxation of a joined cell (96 atoms): 172 s on 16 vCPUs (AMD EPYC).", "r²SCAN+rVV10 relaxation of a bare slab, 2 runs (48 atoms): 49 to 141 s each on 16 vCPUs (AMD EPYC, Intel Xeon).", "r²SCAN+rVV10 relaxation of a bare film in the DFT code, 2 runs (48 atoms): 97 to 125 s each on 16 vCPUs (AMD EPYC, Intel Xeon)."]}